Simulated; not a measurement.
{"formula": "C20H12N4S4", "space_group": "P-1", "property": "electric field gradients and quadrupole couplings", "method": {"name": "r²SCAN+rVV10", "program": "dft", "known_error": "In our tests on 74 crystals, 83 quadrupole couplings of various elements lay typically 10% from the measured ones, and within 25% four times in five, though small ones can be far off."}, "notes": ["The gradients are for atoms at rest. Vzz is the tensor's principal value of largest size. A coupling is the size of eQVzz/h, for the isotope's tabulated quadrupole moment Q (Stone, IAEA, INDC(NDS)-0833, 2021). A site's number counts its element's sites in the structure's order.", "Our tests had no ²H, and no ¹⁴N in a molecule. Where water or a CH₃, NH₃ or NH₄ group turns, a measured coupling is an average, and can be far smaller.", "The remaining notes are on the crystal's structure and ground state.", "In a crystal of molecules, the gap in r²SCAN+rVV10 was typically 35 to 45% narrower than by G₀W₀ in our tests."], "caution": "Some of these results are doubtful; see the notes after them.", "values": {"sites": {"C1": {"Vzz_1e21_V_per_m2": -2.06, "asymmetry": 0.91}, "C2": {"Vzz_1e21_V_per_m2": 2.79, "asymmetry": 0.16}, "C3": {"Vzz_1e21_V_per_m2": -1.93, "asymmetry": 0.41}, "C4": {"Vzz_1e21_V_per_m2": 3.89, "asymmetry": 0.03}, "C5": {"Vzz_1e21_V_per_m2": 1.95, "asymmetry": 0.33}, "C6": {"Vzz_1e21_V_per_m2": 3.49, "asymmetry": 0.13}, "C7": {"Vzz_1e21_V_per_m2": -2.01, "asymmetry": 0.6}, "C8": {"Vzz_1e21_V_per_m2": 3.16, "asymmetry": 0.19}, "C9": {"Vzz_1e21_V_per_m2": 2.26, "asymmetry": 0.21}, "C10": {"Vzz_1e21_V_per_m2": -2.15, "asymmetry": 0.59}, "C11": {"Vzz_1e21_V_per_m2": 2.02, "asymmetry": 0.26}, "C12": {"Vzz_1e21_V_per_m2": -2.13, "asymmetry": 0.65}, "C13": {"Vzz_1e21_V_per_m2": 2.83, "asymmetry": 0.21}, "C14": {"Vzz_1e21_V_per_m2": 3.62, "asymmetry": 0.06}, "C15": {"Vzz_1e21_V_per_m2": 3.73, "asymmetry": 0.03}, "C16": {"Vzz_1e21_V_per_m2": -2.07, "asymmetry": 0.64}, "C17": {"Vzz_1e21_V_per_m2": 2.3, "asymmetry": 0.31}, "C18": {"Vzz_1e21_V_per_m2": -1.98, "asymmetry": 0.41}, "C19": {"Vzz_1e21_V_per_m2": -2.01, "asymmetry": 0.53}, "C20": {"Vzz_1e21_V_per_m2": 2.83, "asymmetry": 0.12}, "H1": {"Vzz_1e21_V_per_m2": 2.77, "asymmetry": 0.05, "isotope": "2H", "quadrupole_coupling_size_MHz": 0.191, "highest_NQR_line_MHz": 0.146}, "H2": {"Vzz_1e21_V_per_m2": 2.89, "asymmetry": 0.06, "isotope": "2H", "quadrupole_coupling_size_MHz": 0.2, "highest_NQR_line_MHz": 0.153}, "H3": {"Vzz_1e21_V_per_m2": 2.87, "asymmetry": 0.04, "isotope": "2H", "quadrupole_coupling_size_MHz": 0.198, "highest_NQR_line_MHz": 0.151}, "H4": {"Vzz_1e21_V_per_m2": 2.87, "asymmetry": 0.08, "isotope": "2H", "quadrupole_coupling_size_MHz": 0.199, "highest_NQR_line_MHz": 0.153}, "H5": {"Vzz_1e21_V_per_m2": 2.88, "asymmetry": 0.06, "isotope": "2H", "quadrupole_coupling_size_MHz": 0.199, "highest_NQR_line_MHz": 0.152}, "H6": {"Vzz_1e21_V_per_m2": 2.91, "asymmetry": 0.09, "isotope": "2H", "quadrupole_coupling_size_MHz": 0.201, "highest_NQR_line_MHz": 0.155}, "H7": {"Vzz_1e21_V_per_m2": 2.87, "asymmetry": 0.08, "isotope": "2H", "quadrupole_coupling_size_MHz": 0.199, "highest_NQR_line_MHz": 0.153}, "H8": {"Vzz_1e21_V_per_m2": 2.91, "asymmetry": 0.06, "isotope": "2H", "quadrupole_coupling_size_MHz": 0.201, "highest_NQR_line_MHz": 0.154}, "H9": {"Vzz_1e21_V_per_m2": 2.91, "asymmetry": 0.04, "isotope": "2H", "quadrupole_coupling_size_MHz": 0.201, "highest_NQR_line_MHz": 0.153}, "H10": {"Vzz_1e21_V_per_m2": 2.81, "asymmetry": 0.04, "isotope": "2H", "quadrupole_coupling_size_MHz": 0.194, "highest_NQR_line_MHz": 0.148}, "H11": {"Vzz_1e21_V_per_m2": 2.77, "asymmetry": 0.07, "isotope": "2H", "quadrupole_coupling_size_MHz": 0.192, "highest_NQR_line_MHz": 0.147}, "H12": {"Vzz_1e21_V_per_m2": 2.88, "asymmetry": 0.06, "isotope": "2H", "quadrupole_coupling_size_MHz": 0.199, "highest_NQR_line_MHz": 0.152}, "N1": {"Vzz_1e21_V_per_m2": -9.8, "asymmetry": 0.22, "Vzz_axis": "at 58° to its shortest bond (to C)", "isotope": "14N", "quadrupole_coupling_size_MHz": 4.85, "highest_NQR_line_MHz": 3.9}, "N2": {"Vzz_1e21_V_per_m2": -9.21, "asymmetry": 0.1, "Vzz_axis": "at 59° to its shortest bond (to C)", "isotope": "14N", "quadrupole_coupling_size_MHz": 4.55, "highest_NQR_line_MHz": 3.53}, "N3": {"Vzz_1e21_V_per_m2": -9.14, "asymmetry": 0.11, "Vzz_axis": "at 58° to its shortest bond (to C)", "isotope": "14N", "quadrupole_coupling_size_MHz": 4.52, "highest_NQR_line_MHz": 3.52}, "N4": {"Vzz_1e21_V_per_m2": -9.69, "asymmetry": 0.17, "Vzz_axis": "at 59° to its shortest bond (to C)", "isotope": "14N", "quadrupole_coupling_size_MHz": 4.79, "highest_NQR_line_MHz": 3.8}, "S1": {"Vzz_1e21_V_per_m2": -23.0, "asymmetry": 0.8, "isotope": "33S", "quadrupole_coupling_size_MHz": 38.7, "highest_NQR_line_MHz": 21.3}, "S2": {"Vzz_1e21_V_per_m2": -22.0, "asymmetry": 0.85, "isotope": "33S", "quadrupole_coupling_size_MHz": 36.8, "highest_NQR_line_MHz": 20.5}, "S3": {"Vzz_1e21_V_per_m2": -23.5, "asymmetry": 0.78, "isotope": "33S", "quadrupole_coupling_size_MHz": 39.5, "highest_NQR_line_MHz": 21.6}, "S4": {"Vzz_1e21_V_per_m2": -22.1, "asymmetry": 0.83, "isotope": "33S", "quadrupole_coupling_size_MHz": 37.1, "highest_NQR_line_MHz": 20.6}}}, "structure": {"cell": {"a": 8.605, "b": 9.628, "c": 11.373, "alpha": 98.8, "beta": 96.46, "gamma": 89.79}, "sites": [["C", "2i", 0.0129, 0.2055, 0.4899], ["C", "2i", 0.0171, 0.4454, 0.275], ["C", "2i", 0.0395, 0.303, 0.2787], ["C", "2i", 0.0479, 0.8856, 0.3369], ["C", "2i", 0.0642, 0.1497, 0.5941], ["C", "2i", 0.07, 0.5167, 0.8255], ["C", "2i", 0.1, 0.7605, 0.9034], ["C", "2i", 0.129, 0.6209, 0.9169], ["C", "2i", 0.2051, 0.864, 0.3723], ["C", "2i", 0.2427, 0.8124, 0.4796], ["C", "2i", 0.3249, 0.1443, 0.8863], ["C", "2i", 0.3608, 0.874, 0.0574], ["C", "2i", 0.3665, 0.5482, 0.5928], ["C", "2i", 0.3867, 0.4476, 0.6677], ["C", "2i", 0.4065, 0.0432, 0.8183], ["C", "2i", 0.4095, 0.2303, 0.9816], ["C", "2i", 0.4333, 0.9676, 0.1539], ["C", "2i", 0.4355, 0.3957, 0.2018], ["C", "2i", 0.4492, 0.6751, 0.6273], ["C", "2i", 0.4878, 0.475, 0.7732], ["H", "2i", 0.0153, 0.9333, 0.2573], ["H", "2i", 0.0654, 0.5237, 0.3488], ["H", "2i", 0.09, 0.4068, 0.8327], ["H", "2i", 0.1874, 0.1312, 0.6174], ["H", "2i", 0.1955, 0.5955, 0.997], ["H", "2i", 0.1988, 0.1516, 0.8711], ["H", "2i", 0.2959, 0.8897, 0.3203], ["H", "2i", 0.2904, 0.5282, 0.5095], ["H", "2i", 0.3242, 0.3481, 0.6439], ["H", "2i", 0.3452, 0.9693, 0.7466], ["H", "2i", 0.3685, 0.0502, 0.2021], ["H", "2i", 0.4948, 0.6003, 0.165], ["N", "2i", 0.0179, 0.7991, 0.8077], ["N", "2i", 0.1368, 0.7775, 0.5473], ["N", "2i", 0.4365, 0.7764, 0.991], ["N", "2i", 0.4531, 0.2974, 0.2728], ["S", "2i", 0.1573, 0.2502, 0.4029], ["S", "2i", 0.1579, 0.8992, 0.0219], ["S", "2i", 0.302, 0.3548, 0.0697], ["S", "2i", 0.4435, 0.8078, 0.5344]], "relaxed_in": "r²SCAN+rVV10", "starting_structure": "a measured one from the Crystallography Open Database"}, "ground_state": {"method": "r²SCAN+rVV10", "program": "dft", "energy_above_hull_meV_per_atom": 270, "magnetic_order": "none"}, "notes_on_the_results": {"notes": ["By Löwdin's projections, N1's p orbital along the axis of Vzz holds 1.61 electrons, and the two across it 1.13 each on average; N2's p orbital along the axis of Vzz holds 1.60 electrons, and the two across it 1.16 each on average; N4's p orbital along the axis of Vzz holds 1.61 electrons, and the two across it 1.14 each on average. These counts move charge from anions to cations, so they compare only between sites with like neighbours, and to about 0.03 electron. In our tests such counts followed large changes of a gradient, but not always those of about 10%.", "Where the asymmetry is near 1, Vzz's sign and axis say little."]}, "run_times": {"this_property": ["r²SCAN+rVV10 single point with electric field gradients (80 atoms, 48 k-points): 54 s on 16 vCPUs (Intel Xeon).", "r²SCAN+rVV10 single point (80 atoms, 48 k-points): 1.7 min on 16 vCPUs (Intel Xeon).", "Together these used 42 vCPU-minutes."]}}